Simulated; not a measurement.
{"formula": "KAg2RuBr8", "space_group": "P-1", "property": "electric field gradients and quadrupole couplings", "method": {"name": "r²SCAN+rVV10", "program": "dft", "known_error": "In our tests on 74 crystals, none a known magnet or with a U, 83 quadrupole couplings lay typically 10% from the measured ones, but small ones can be far off, and in four salts with nearly degenerate d orbitals Fe's Mössbauer splittings were mostly 1.6 to 3 times too large."}, "notes": ["The gradients are for atoms at rest. Vzz is the tensor's principal value of largest size. A coupling is the size of eQVzz/h, for the isotope's tabulated quadrupole moment Q (Stone, IAEA, INDC(NDS)-0833, 2021). A site's number counts its element's sites in the structure's order.", "The gradients are those of the magnetic state, whose order, uneven filling of the orbitals or slight distortion can give a site a gradient or an asymmetry that the structure's symmetry forbids. Where it makes a site's atoms differ, the largest is given. An NQR line leaves out the hyperfine field of that order, which would split it.", "The remaining notes are on the crystal's structure and ground state.", "Without a U, r²SCAN+rVV10 can turn an insulating oxide or halide with moments into a metal.", "r²SCAN+rVV10 can give a metal moments that are too large, or that the real one lacks, and can choose the wrong order."], "caution": "Some of these results are doubtful; see the notes after them.", "values": {"sites": {"K": {"Vzz_1e21_V_per_m2": 1.27, "asymmetry": 0.87, "isotope": "39K", "quadrupole_coupling_size_MHz": 1.85, "highest_NQR_line_MHz": 1.03}, "Ag": {"Vzz_1e21_V_per_m2": -1.9, "asymmetry": 0.85}, "Ru": {"Vzz_1e21_V_per_m2": 16.0, "asymmetry": 0.48, "isotope": "101Ru", "quadrupole_coupling_size_MHz": 178, "highest_NQR_line_MHz": 51.4}, "Br1": {"Vzz_1e21_V_per_m2": 30.4, "asymmetry": 0.59, "Vzz_axis": "towards a neighbouring Ru", "isotope": "79Br", "quadrupole_coupling_size_MHz": 227, "highest_NQR_line_MHz": 120}, "Br2": {"Vzz_1e21_V_per_m2": -25.6, "asymmetry": 0.89, "Vzz_axis": "at 88° to its shortest bond (to Ru)", "isotope": "79Br", "quadrupole_coupling_size_MHz": 191, "highest_NQR_line_MHz": 107}, "Br3": {"Vzz_1e21_V_per_m2": 27.7, "asymmetry": 0.76, "Vzz_axis": "towards a neighbouring Ru", "isotope": "79Br", "quadrupole_coupling_size_MHz": 207, "highest_NQR_line_MHz": 113}, "Br4": {"Vzz_1e21_V_per_m2": 25.1, "asymmetry": 0.62, "Vzz_axis": "towards a neighbouring Ag", "isotope": "79Br", "quadrupole_coupling_size_MHz": 188, "highest_NQR_line_MHz": 99.6}}}, "structure": {"cell": {"a": 6.251, "b": 6.653, "c": 8.679, "alpha": 90.62, "beta": 94.18, "gamma": 110.88}, "sites": [["K", "1a", 0, 0, 0], ["Ag", "2i", -0.0015, 0.5261, 0.2367], ["Ru", "1b", 0, 0, 0.5], ["Br", "2i", 0.2384, 0.2492, 0.3173], ["Br", "2i", 0.2346, 0.7676, 0.4825], ["Br", "2i", 0.2682, 0.2249, 0.7146], ["Br", "2i", 0.2938, 0.6939, -0.0129]], "relaxed_in": "r²SCAN+rVV10", "starting_structure": "a calculated one from the Alexandria database"}, "ground_state": {"method": "r²SCAN+rVV10", "program": "dft", "energy_above_hull_meV_per_atom": 41, "magnetic_order": "antiferromagnetic"}, "notes_on_the_results": {"notes": ["By Löwdin's projections, Br1's p orbital along the axis of Vzz holds 1.59 electrons, and the two across it 1.86 each on average; Br2's p orbital along the axis of Vzz holds 1.89 electrons, and the two across it 1.69 each on average; Br3's p orbital along the axis of Vzz holds 1.60 electrons, and the two across it 1.86 each on average. These counts move charge from anions to cations, so they compare only between sites with like neighbours, and to about 0.03 electron. In our tests such counts followed large changes of a gradient, but not always those of about 10%.", "At K, Ag and Ru, a coarser mesh of k-points may change the gradient by up to a quarter, or by 0.04 × 10²¹ V/m² where it is small.", "Where the asymmetry is near 1, Vzz's sign and axis say little.", "The remaining notes are on the crystal's structure and ground state.", "The ground state leaves out spin–orbit coupling, which is strong on Ru, and can change or remove the moments, and with them the order and any gap."]}, "run_times": {"this_property": ["r²SCAN+rVV10 single point with electric field gradients, 2 runs (24 atoms, spin-polarised): 2.2 min (160 k-points) and 7.2 min (300 k-points) on 16 vCPUs (Intel Xeon).", "r²SCAN+rVV10 single point (24 atoms, 160 k-points, spin-polarised): 4.0 min on 16 vCPUs (Intel Xeon).", "Together these used 3.6 vCPU-hours."]}}